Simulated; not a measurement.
{"formula": "Ba2ZnSe3", "space_group": "Pnma", "property": "surface energy and band edges", "of": {"face": "(1 0 1)", "termination": "Ba, with 2 Se at 1.46 Å and Se at 2.64 Å beneath it as cut"}, "method": {"name": "r²SCAN+rVV10 on a slab, with HSE06 for the band edges that are marked so", "program": "dft", "known_error": "In our tests on ten faces, ionisation energies were on average 0.4 eV off in HSE06 and 0.8 in r²SCAN, and up to 1.1 and 1.7 too low (MgO), and seven faces' affinities 0.3 and 0.4 eV off on average, and up to 0.9 and 1.2; the surface energy is untested."}, "notes": ["The band edges are the crystal's own, and leave out the face's states in the gap.", "The cut isn't flat, but goes round some atoms.", "The cut breaks 13.7 Ba–Se (3.27 to 3.45 Å) bonds per nm², for the two new faces together.", "The slab is bare and stoichiometric. A learned potential (PET-OMat) chose its cut and starting positions, from which r²SCAN+rVV10 relaxed it, with its middle held. A reconstruction may have been missed.", "The remaining notes are on the crystal's structure and ground state.", "The gap in r²SCAN+rVV10 is typically 20 to 30% too narrow, by our tests."], "values": {"surface_energy_J_per_m2": 0.62, "ionisation_energy_eV": 3.6, "electron_affinity_eV": 1.48, "ionisation_energy_hse06_eV": 3.88, "electron_affinity_hse06_eV": 1.26, "gap_at_face_eV": 1.71, "filled_surface_states_above_valence_top_eV": 0.41, "tensile_surface_stress_averaged_over_directions_N_per_m": -0.2, "outer_atoms_move_out_from_slab_middle_A": {"Ba": -0.42}}, "structure": {"cell": {"a": 9.105, "b": 4.402, "c": 17.648}, "sites": [["Ba", "4c", 0.0816, 0.25, 0.2121], ["Ba", "4c", 0.2505, 0.25, 0.9562], ["Zn", "4c", 0.1372, 0.25, 0.6355], ["Se", "4c", 0.1823, 0.25, 0.7731], ["Se", "4c", 0.375, 0.25, 0.5708], ["Se", "4c", 0.4934, 0.25, 0.1017]], "relaxed_in": "r²SCAN+rVV10", "starting_structure": "a calculated one from the Materials Project", "slab": {"atoms": 72, "thickness_A": 24.3, "surface_cell": {"a": 4.4, "b": 19.86, "gamma": 90.0}}}, "ground_state": {"method": "r²SCAN+rVV10", "program": "dft", "energy_above_hull_meV_per_atom": 0, "magnetic_order": "none"}, "notes_on_the_results": {"notes": ["Another cut of this face gives 0.67 J/m²."]}, "run_times": {"this_property": ["The learned potential PET-OMat, first guess at the structure, which DFT may not use (24 atoms): 12 s on 4 vCPUs (AMD EPYC).", "The learned potential PET-OMat, screening and relaxations of candidate slabs, 3 runs (at most 128 atoms): from 61 s (1 face) to 6.5 min (14 faces) on 16 vCPUs, summing to 9.0 min.", "r²SCAN+rVV10 single point, 13 runs (cell with vacuum): from 10 s (48 atoms, 3 k-points) to 1.8 min (72 atoms, 10 k-points) on 16 vCPUs, summing to 11 min.", "r²SCAN+rVV10 single point, 5 runs (24 atoms): from 20 s (30 k-points) to 71 s (6 k-points, cell with vacuum) on 4 vCPUs, summing to 3.7 min.", "r²SCAN+rVV10 single point (48 atoms, 10 k-points, cell with vacuum): 4 s on one H100 GPU.", "r²SCAN+rVV10 relaxation in a fixed cell, 2 runs (cell with vacuum): 84 s (48 atoms, 4 k-points, 4 steps) and 96 s (24 atoms, 8 k-points, 5 steps) on 4 vCPUs.", "r²SCAN+rVV10 relaxation in a fixed cell, 8 runs (cell with vacuum): from 32 s (48 atoms, 4 k-points, 5 steps) to 2.3 min (72 atoms, 4 k-points, 5 steps) on 16 vCPUs, summing to 8.7 min.", "r²SCAN+rVV10 single point with band energies, 5 runs (cell with vacuum): from 72 s (48 atoms, 15 k-points, bands at 21 k-points) to 6.3 min (72 atoms, 10 k-points, bands at 21 k-points) on 16 vCPUs, summing to 15 min.", "r²SCAN+rVV10 single point with band energies (24 atoms, 18 k-points, bands at 1 k-point): 17 s on 4 vCPUs (AMD EPYC).", "HSE06 single point (24 atoms, 18 k-points): 29 s on 32 vCPUs (Intel Xeon).", "HSE06 single point, 5 runs (cell with vacuum): from 64 s (24 atoms, 6 k-points) to 4.4 min (48 atoms, 3 k-points) on 16 vCPUs, summing to 12 min.", "Together these used 15 vCPU-hours and 4 s of an H100.", "These runs were for 5 cuts of its faces together."]}}